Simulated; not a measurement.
{"formula": "Fe3Ni3Pt2", "space_group": "Pmmm", "property": "magnetic ground state among collinear orders", "method": {"name": "r²SCAN", "program": "dft", "known_error": "On metals of V to Ni other than oxides and halides in our tests, it told rightly whether a magnet has a net moment or is an antiferromagnet in 82 of 96, made strong magnets' net moments 14% too large on average, and gave moments to 13 of 22 that have no magnetic order. Its competing phases and elements may have used one too. Put on one zero, their energies agreed within 0.13 meV per atom in nine of ten, but about one magnetic run in fifty ended in another state."}, "notes": ["The moments are spins alone, and a site's is that within a sphere whose radius is about 0.4 of its atom's shortest bond.", "A label such as Fe1 counts that element's sites, in the structure's order.", "The values with spin–orbit coupling rest on a further run, with no atom moved and the spins started along c. All the others leave it out.", "Moments that are too large can reverse the polarisation's sign, as they do in iron.", "r²SCAN puts the magnetic metals Cr, Fe and Co too low in energy beside many of their compounds, so one that has been made can seem unstable, most of all where that element is among its competing phases.", "In our tests r²SCAN made most magnetic metals' net moments too large, a few by over half. A weak moment can be several times too large, and even a large one may not be real."], "caution": "Some of these results are doubtful; see the notes after them.", "structure": {"cell": {"a": 3.665, "b": 3.678, "c": 7.381}, "sites": [["Fe", "1a", 0, 0, 0], ["Fe", "1c", 0, 0, 0.5], ["Fe", "1f", 0.5, 0.5, 0], ["Ni", "1h", 0.5, 0.5, 0.5], ["Ni", "2s", 0.5, 0, 0.2553], ["Pt", "2r", 0, 0.5, 0.2527]], "relaxed_in": "r²SCAN", "starting_structure": "a calculated one from the Alexandria database"}, "values": {"magnetic_order": "ferromagnetic", "kind_of_order_is_decided_in_this_method": true, "net_moment_μB_per_formula_unit": 12.4, "magnetisation_T": 1.45, "site_moments_μB": {"Fe1": 3.17, "Fe2": 3.3, "Fe3": 3.13, "Ni1": 0.9, "Ni2": 0.87, "Pt": 0.37}, "spin_polarisation_at_fermi_level_percent": -44, "with_spin_orbit": {"sizes_of_spin_moments_μB": {"Fe": {"from": 3.11, "to": 3.28}, "Ni": 0.85, "Pt": 0.37}, "net_spin_moment_μB_per_formula_unit": 12.24}, "without_it_on_the_same_k_points": {"sizes_of_spin_moments_μB": {"Fe": {"from": 3.12, "to": 3.29}, "Ni": 0.85, "Pt": 0.38}, "net_spin_moment_μB_per_formula_unit": 12.29}, "list_of_orders": [{"order": "parallel spins", "energy_meV_per_magnetic_atom": 0}, {"order": "spins opposed in none of the Fe1–Fe3 pairs at 2.59 Å, none of the Fe1–Fe1 pairs at 3.67 Å and half of the Fe1–Fe2 pairs at 3.70 Å", "energy_meV_per_magnetic_atom": 51}, {"order": "spins opposed in none of the Fe1–Fe3 pairs at 2.59 Å, none of the Fe1–Fe1 pairs at 3.67 Å and all of the Fe1–Fe2 pairs at 3.70 Å", "energy_meV_per_magnetic_atom": 90}, {"order": "spins opposed in all of the Fe1–Fe3 pairs at 2.59 Å, none of the Fe1–Fe1 pairs at 3.67 Å and all of the Fe1–Fe2 pairs at 3.70 Å", "energy_meV_per_magnetic_atom": 108}]}, "ground_state": {"method": "r²SCAN", "program": "dft", "energy_above_hull_meV_per_atom": 2}, "notes_on_the_results": {"notes": ["By their coarse meshes of k-points, the list's energies can be several meV off.", "The polarisation is averaged over about 0.1 eV, and is negative since it favours the minority spin.", "This is the lowest state found from 17 collinear starts. The list's distances and energies, per Fe or Ni atom, are from rougher runs with fewer k-points, on the structure relaxed from parallel spins. With the two compared states relaxed and with the full k-points, the best other state lies 52 meV per Fe or Ni atom higher. The list leaves out further states, from +127 up."]}}